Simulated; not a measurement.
{"formula": "Ca2CuIrN2", "space_group": "Pmmm", "property": "Bader charges", "method": {"name": "r²SCAN, with Bader's analysis of the density", "program": "our DFT code", "known_error": "In our tests on over 100 crystals, our DFT code's and VASP's mean charges of an element differed by 0.01 e in the median, and by about 0.3 e at most, in perchlorates, where our DFT code's match a calculation with all the electrons."}, "notes": ["Sites are numbered by element in the order of the structure's list, and are given only where an element's atoms differ by 0.05 e or more.", "A Bader charge is not an oxidation state: in a salt it's usually smaller, and in an alloy it also counts how the atoms share the space.", "Our own script averages the atoms' charges, and gives any maximum of the density on a bond between two like atoms of a non-metal or metalloid to those atoms.", "Electrons between the atoms, as in an electride, count as an atom's unless the density has a maximum there.", "The values leave out spin–orbit coupling."], "values": {"mean_charges_e": {"Ca": 1.46, "Cu": 0.24, "Ir": -0.17, "N": -1.5}, "charges_of_unlike_sites_e": {"N1": -1.64, "N2": -1.35}, "mean_basin_volumes_Å3": {"Ca": 12.7, "Cu": 17.6, "Ir": 25.4, "N": 13.7}}, "structure": {"cell": {"a": 3.693, "b": 3.696, "c": 7.009}, "sites": [["Ca", "2q", 0, 0, 0.2427], ["Cu", "1f", 0.5, 0.5, 0], ["Ir", "1h", 0.5, 0.5, 0.5], ["N", "1b", 0.5, 0, 0], ["N", "1g", 0, 0.5, 0.5]], "relaxed_in": "r²SCAN", "starting_structure": "a calculated one from the Open Quantum Materials Database"}, "ground_state": {"method": "r²SCAN", "program": "our DFT code", "energy_above_hull_meV_per_atom": 7, "magnetic_order": "none"}, "run_times": {"this_property": ["Our DFT code, r²SCAN single point with Bader charges (6 atoms, 900 k-points): 22 s on 4 vCPUs (AMD EPYC)."]}}